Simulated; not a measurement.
{"formula": "CaSe2", "space_group": "I4/mcm", "property": "spin–orbit splittings at the band edges", "method": {"name": "r²SCAN with spin–orbit coupling", "program": "dft", "known_error": "In our tests on 11 semiconductors with no atom heavier than tellurium, r²SCAN's split-off energies were typically 5% under the measured ones (in Carrier and Wei, arXiv:cond-mat/0403409), while its gaps are usually too narrow, and its spin splittings have had only one test against measurement (Sakano et al., arXiv:1205.3005)."}, "notes": ["The bands, and so the gap, were made self-consistent with spin–orbit coupling, with no atom moved.", "The crystal has an inversion, which with time reversal keeps every level twofold, so no band's spins are split.", "Coordinates of k are in the reciprocal axes of the conventional cell."], "values": {"r²SCAN_gap_without_the_coupling_eV": 0.76, "r²SCAN_gap_with_the_coupling_eV": 0.75, "valence_top_at": "zone-boundary point k = (0, 0, 1)", "conduction_bottom_at": "near k = (0.27, 0.27, 0)", "valence_spin_splitting_meV": 0, "valence_spin_splitting_coefficient_α_eV_Å": 0, "conduction_spin_splitting_meV": 0, "conduction_spin_splitting_coefficient_α_eV_Å": 0}, "structure": {"cell": {"a": 6.264, "c": 7.517}, "sites": [["Ca", "4a", 0, 0, 0.25], ["Se", "8h", 0.1355, 0.6355, 0]], "relaxed_in": "r²SCAN", "starting_structure": "a calculated one from the Alexandria database"}, "ground_state": {"method": "r²SCAN", "program": "dft", "energy_above_hull_meV_per_atom": 59, "magnetic_order": "none"}, "notes_on_the_results": {"notes": ["Without the coupling, neither edge is a threefold level that lies clear of the other bands, so no split-off energy is given.", "The remaining notes are on the crystal's structure and ground state.", "At its size, the gap in r²SCAN is typically 20 to 40% too narrow, by our tests, and can be under half the real one."]}, "run_times": {"this_property": ["r²SCAN+SOC single point with band energies (6 atoms, 5×5×5 k-mesh, with a search for the band edges over many further k-points): 8 s on 16 vCPUs (AMD EPYC)."]}}